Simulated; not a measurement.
{"formula": "LaIn3", "space_group": "Pm-3m", "property": "relaxed structure and ground state", "method": {"name": "optB86b-vdW", "program": "VASP 6.6.1", "in_general": "The crystal is relaxed with density functional theory in VASP, a plane-wave PAW code, using optB86b-vdW, a nonlocal van der Waals functional, with spin. DFT starts from a learned potential's guess (PET-MAD or PET-OMat) where that lies near the starting structure, and from the starting structure too where the guess goes far. A few collinear magnetic orders are tried wherever a moment survives, and the relaxation keeps the starting symmetry unless such an order lowers it. All this is at 0 K, for perfectly ordered crystals, without zero-point energy, spin–orbit coupling or a Hubbard U. VASP gives the energies, forces and stresses, and our own optimiser moves the atoms and the cell, with the stress corrected for the finite cutoff."}, "structure": {"cell": {"a": 4.746}, "sites": [["La", "1a", 0, 0, 0], ["In", "3c", 0, 0.5, 0.5]], "relaxed_in": "optB86b-vdW", "starting_structure": "a calculated one from the Materials Project", "before_relaxation": {"space_group": "Pm-3m", "cell": {"a": 4.774}, "sites": [["La", "1a", 0, 0, 0], ["In", "3c", 0, 0.5, 0.5]]}}, "values": {"volume_Å3_per_atom": 26.72, "density_g_per_cm3": 7.51, "formation_energy_eV_per_atom": -0.51, "band_gap_eV": 0.0, "magnetic_order": "none"}, "notes_on_the_results": {"notes": ["Relaxed LaIn₃: space group Pm-3m, 4 atoms in the primitive cell, 26.72 Å³ per atom, 7.51 g/cm³", "Neighbours: La has 12 In at 3.36 Å [cuboctahedron]. In has 4 La at 3.36 Å and 8 In at 3.36 Å [cuboctahedron].", "Formation energy: −0.510 eV per atom, from double hcp La (space group P6_3/mmc) and tetragonal In (space group I4/mmm).", "Magnetism: no moments survive from a start with parallel spins.", "Band gap (optB86b-vdW): none, so it is a metal. The density of states at the Fermi level, averaged over about 0.1 eV, is 0.54 per eV per atom."]}, "run_times": {"this_calculation": ["VASP, optB86b-vdW single point (4 atoms, 54 k-points, spin-polarised, light settings): 22 s on 16 vCPUs (AMD EPYC).", "The learned potential PET-OMat, finite-difference Hessian to precondition DFT's relaxation, 2 runs (4 atoms): 7 to 8 s each on 4 vCPUs (Intel Xeon).", "VASP, optB86b-vdW relaxation, 2 runs (4 atoms, 3 steps): 63 s (256 k-points) and 2.3 min (11×11×11 k-mesh) on 16 vCPUs (AMD EPYC).", "VASP, optB86b-vdW single point with band energies (4 atoms, 500 k-points, bands at 72 k-points): 50 s on 16 vCPUs (AMD EPYC).", "Together these used 74 vCPU-minutes."]}}